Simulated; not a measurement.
{"formula": "LiI", "space_group": "Fm-3m", "property": "relaxed structure and ground state", "method": {"name": "HSEsol", "program": "dft", "in_general": "The crystal is relaxed with density functional theory in a plane-wave PAW code, using HSEsol, a hybrid of PBEsol with a quarter of exact exchange at short range, with spin. DFT starts from a learned potential's guess (PET-MAD or PET-OMat) where that lies near the starting structure, and from the starting structure too where the guess goes far. A few collinear magnetic orders are tried wherever a moment survives, and the relaxation keeps the starting symmetry unless such an order lowers it. All this is at 0 K, for perfectly ordered crystals, without zero-point energy, spin–orbit coupling, a Hubbard U or long-range dispersion forces. Here r²SCAN relaxes each crystal first and searches its magnetic orders. HSEsol then relaxes it again on a coarser k-mesh, and its energy is corrected to the usual mesh by the change that r²SCAN shows between the two. In HSE06, where we tested it, that leaves an error of about 2 meV per atom in an insulator, and up to 20 in a metal. Where both functionals give a crystal no moments and a gap of over 0.15 eV, and r²SCAN shows that the coarser mesh displaces its structure, that is corrected in the same way.", "caveats": ["Spin–orbit coupling, which is left out, may narrow this gap. In our tests on 207 iodides, pooled over methods from PBE and r²SCAN to hybrids and G₀W₀, it took 0.2 eV off the gap in the median, and up to 0.5.", "HSEsol keeps HSE06's screening length, which HSE06's authors chose partly by its agreement with 13 solids' measured band gaps, and this crystal may have been among them."]}, "values": {"volume_Å3_per_atom": 26.03, "density_g_per_cm3": 4.27, "formation_energy_eV_per_atom": -1.35, "band_gap_eV": 5.26, "least_direct_gap_eV": 5.35, "magnetic_order": "none"}, "structure": {"cell": {"a": 5.928}, "sites": [["Li", "4a", 0, 0, 0], ["I", "4b", 0.5, 0.5, 0.5]], "relaxed_in": "HSEsol", "starting_structure": "a measured one from the Crystallography Open Database", "before_relaxation": {"space_group": "Fm-3m", "cell": {"a": 6}, "sites": [["Li", "4a", 0, 0, 0], ["I", "4b", 0.5, 0.5, 0.5]]}}, "measured": ["Measured at an unlisted temperature: a = 6.000 Å (Wyckoff, Crystal Structures, volume 1, 1963; COD 9008669). The relaxed volume is 3.6% smaller."], "notes_on_the_results": {"notes": ["Relaxed LiI: space group Fm-3m, 2 atoms in the primitive cell, 26.03 Å³ per atom, 4.27 g/cm³", "Neighbours: Li has 6 I at 2.96 Å [LiI₆ octahedron]. I has 6 Li at 2.96 Å.", "Formation energy: −1.350 eV per atom, from bcc Li (space group Im-3m) and solid I₂ (space group Cmce).", "Magnetism: no moments.", "r²SCAN had relaxed the crystal to 27.26 Å³ per atom.", "Band gap (HSEsol): 5.26 eV, indirect, from a point near k = (0.17, 0.17, 0) to X. The least direct gap is 5.35 eV, at Γ. Spin–orbit coupling, which is left out, may narrow this gap. In our tests on 207 iodides, pooled over methods from PBE and r²SCAN to hybrids and G₀W₀, it took 0.2 eV off the gap in the median, and up to 0.5. On this structure r²SCAN's gap is 5.01 eV, and its least direct gap is 5.34 eV. Here k is in the reciprocal axes of the conventional cell."]}, "run_times": {"this_calculation": ["r²SCAN single point, 4 runs (2 atoms): from 1 s (9×9×9 k-mesh) to 8 s (6×6×6 k-mesh, spin-polarised) on 4 vCPUs (Intel Xeon), summing to 11 s.", "r²SCAN relaxation (2 atoms, 6×6×6 k-mesh, 3 steps): 2 s on 4 vCPUs (Intel Xeon).", "HSEsol relaxation (2 atoms, 4×4×4 k-mesh, 3 steps): 6 s on 16 vCPUs (AMD EPYC).", "r²SCAN single point with band energies, 2 runs (2 atoms, 6×6×6 k-mesh): 1 s (bands at 15 k-points) and 2 s (bands at 47 k-points) on 4 vCPUs (Intel Xeon).", "HSEsol single point with band energies (2 atoms, 5×5×5 k-mesh, bands at 3 k-points): 15 s on 16 vCPUs (Intel Xeon).", "Together these used 6.7 vCPU-minutes."]}}